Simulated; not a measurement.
{"formula": "C17H20AlNS", "space_group": "P-1", "property": "Bader charges", "method": {"name": "r²SCAN+rVV10, with Bader's analysis of the density", "program": "our DFT code", "known_error": "In our tests on over 100 crystals, our DFT code's and VASP's mean charges of an element differed by 0.01 e in the median, and by about 0.3 e at most, in perchlorates, where our DFT code's match a calculation with all the electrons."}, "notes": ["Sites are numbered by element in the order of the structure's list, and are given only where an element's atoms differ by 0.05 e or more.", "A Bader charge is not an oxidation state: in a salt it's usually smaller, and in an alloy it also counts how the atoms share the space.", "Our own script averages the atoms' charges, and gives any maximum of the density on a bond between two like atoms of a non-metal or metalloid to those atoms.", "The remaining notes are on the crystal's structure and ground state.", "In a crystal of molecules, the gap in r²SCAN+rVV10 was typically 35 to 45% narrower than by G₀W₀ in our tests."], "structure": {"cell": {"a": 8.34, "b": 10.114, "c": 11.045, "alpha": 61.97, "beta": 72.32, "gamma": 72.11}, "sites": [["N", "2i", 0.0055, 0.152, 0.2456], ["H", "2i", 0.0429, 0.2799, 0.8705], ["H", "2i", 0.0589, 0.7512, 0.5484], ["H", "2i", 0.152, 0.4537, 0.2691], ["H", "2i", 0.1663, 0.5531, 0.458], ["H", "2i", 0.1294, 0.4855, 0.1037], ["H", "2i", 0.1823, 0.0861, 0.5141], ["H", "2i", 0.2202, 0.695, 0.2015], ["H", "2i", 0.2536, 0.8916, 0.2612], ["H", "2i", 0.2809, 0.0565, 0.8851], ["H", "2i", 0.2611, 0.9351, 0.462], ["H", "2i", 0.2918, 0.2674, 0.5239], ["H", "2i", 0.3352, 0.4445, 0.1391], ["H", "2i", 0.3576, 0.48, 0.8714], ["H", "2i", 0.3095, 0.1705, 1.0078], ["H", "2i", 0.4011, 0.0437, 0.4458], ["H", "2i", 0.4506, 0.0233, 0.1112], ["H", "2i", 0.4693, 0.2858, 0.7767], ["H", "2i", 0.4903, 0.3261, 0.4565], ["H", "2i", 0.454, 0.1793, 0.6256], ["H", "2i", 0.4843, 0.212, 0.0306], ["Al", "2i", 0.2331, 0.1931, 0.2424], ["C", "2i", 0.0064, 0.0307, 0.2183], ["C", "2i", 0.0313, 0.192, 0.8456], ["C", "2i", 0.1184, 0.7938, 0.1957], ["C", "2i", 0.1444, 0.7527, 0.7618], ["C", "2i", 0.1452, 0.9584, 0.8198], ["C", "2i", 0.1466, 0.6479, 0.5998], ["C", "2i", 0.1386, 0.9036, 0.2281], ["C", "2i", 0.1648, 0.0682, 0.8535], ["C", "2i", 0.1995, 0.6292, 0.7168], ["C", "2i", 0.209, 0.5371, 0.5483], ["C", "2i", 0.2073, 0.4152, 0.185], ["C", "2i", 0.2726, 0.0515, 0.4337], ["C", "2i", 0.3174, 0.4976, 0.7793], ["C", "2i", 0.3268, 0.4054, 0.6099], ["C", "2i", 0.3799, 0.3881, 0.7258], ["C", "2i", 0.394, 0.2878, 0.5518], ["C", "2i", 0.385, 0.1422, 0.0854], ["S", "2i", 0.2905, 0.7973, 0.8126]], "relaxed_in": "r²SCAN+rVV10", "starting_structure": "a measured one from the Crystallography Open Database"}, "values": {"mean_charges_e": {"N": -1.44, "H": 0.02, "Al": 2.39, "C": -0.1, "S": 0.31}, "charges_of_unlike_sites_e": {"H1": 0.07, "H2": 0.07, "H3": -0.02, "H4": 0.05, "H5": -0.02, "H6": -0.03, "H7": 0.06, "H8": 0.07, "H9": 0.08, "H10": -0.02, "H11": 0.04, "H12": -0.03, "H13": 0.07, "H14": -0.02, "H15": -0.01, "H16": -0.03, "H17": 0.05, "H18": 0.04, "H19": 0.03, "H20": -0.03, "C1": 0.43, "C2": -0.02, "C3": -0.03, "C4": 0.45, "C5": -0.22, "C6": -0.03, "C7": -0.01, "C8": 0.02, "C9": 0.01, "C10": -0.03, "C11": -0.72, "C12": -0.73, "C13": -0.04, "C14": 0.0, "C15": -0.03, "C16": -0.02, "C17": -0.7}, "mean_basin_volumes_Å3": {"N": 14.1, "H": 7.0, "Al": 4.8, "C": 11.3, "S": 26.1}}, "ground_state": {"method": "r²SCAN+rVV10", "program": "our DFT code", "energy_above_hull_meV_per_atom": 188, "magnetic_order": "none"}, "notes_on_the_results": {"notes": ["The remaining notes are on the crystal's structure and ground state.", "Its volume ends 6% smaller than in the measured structure from which it began. The calculation leaves out thermal and zero-point expansion."]}, "run_times": {"this_property": ["Our DFT code, r²SCAN+rVV10 single point with Bader charges (80 atoms, 64 k-points): 78 s on 16 vCPUs (Intel Xeon)."]}}